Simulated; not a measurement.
{"formula": "SrNi2S4", "space_group": "P2_1/m", "property": "core-level shift in X-ray photoemission", "of": {"line": "Sr 3d", "reference": "strontium, in space group 225"}, "method": {"name": "r²SCAN without spin–orbit coupling, with a core electron taken out of one atom in a supercell of 56 atoms, and the valence electrons relaxed (ΔSCF). Our own script subtracts the reference crystal's result", "program": "VASP 6.6.1, with our DFT code and pydefect 0.10.1 for a charged supercell's images", "known_error": "In our tests on 31 lines of mostly covalent crystals with a gap and no oxygen or halogen, it missed the measured shifts by 0.3 eV on average, usually too high, and by about 0.9 in diamond, AlN and ZnS, while in ionic oxides most shifts were about 1 eV too high."}, "notes": ["The hole leaves the supercell charged. The screening part includes a correction of +0.19 eV for its periodic images, with the electrons' permittivity of 8.4 to 12.8 that our DFT code gives in r²SCAN.", "Counted from the valence band's top, as the known error's measurements of such crystals are too, a shift tells as much of that top as of the atom's charge. Counted from the Fermi level, as most spectra are, the line would lie higher by up to that top's real distance from the conduction band. The top is r²SCAN's, whose error differs between kinds of state, so a small shift between two crystals with unlike tops may be the functional's.", "A positive shift is a higher binding energy than the reference's. The initial-state part is from the level's depth in the ground state, and the screening part is positive where the hole is screened less well than in the reference. Satellites, vibrations and surfaces are left out.", "The level's depth is from the crystal's own cell, and the screening part from two runs of the supercell with the same settings, with the hole and without. There the hole's atom is a species of its own, and the others may have softer PAW files.", "The reference was calculated at its measured structure."], "structure": {"cell": {"a": 6.291, "b": 6.437, "c": 6.968, "beta": 107.98}, "sites": [["Sr", "2e", 0.2984, 0.25, 0.5007], ["Ni", "2a", 0, 0, 0], ["Ni", "2e", 0.5159, 0.25, 0.0066], ["S", "2e", 0.0369, 0.25, 0.7966], ["S", "2e", 0.8018, 0.25, 0.5048], ["S", "4f", 0.3636, 0.0065, 0.1384]], "relaxed_in": "r²SCAN", "starting_structure": "a guess, made by putting other elements into a known structure and scaling its cell"}, "values": {"binding_energy_from_the_valence_band_top_eV": 133.29, "binding_energy_shift_eV": -0.91, "initial_state_part_eV": -1.85, "screening_part_eV": 0.95, "counted_from": "the valence band's top", "reference_counted_from": "the Fermi level"}, "ground_state": {"method": "r²SCAN", "program": "our DFT code", "energy_above_hull_meV_per_atom": 86, "magnetic_order": "none"}, "notes_on_the_results": {"notes": ["The remaining notes are on the crystal's structure and ground state.", "At its size, the gap in r²SCAN is typically 20 to 40% too narrow, by our tests, and can be under half the real one."]}, "run_times": {"this_property": ["Our DFT code, r²SCAN DFPT permittivity and Born charges with their ground state (14 atoms, 120 k-points, further k-points of its own for the field's response): 61 s on 16 vCPUs (Intel Xeon).", "pydefect, image-charge correction: 1 s on 4 vCPUs (AMD EPYC).", "Its runs, timed or not, include those on its reference."]}}